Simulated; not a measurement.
{"formula": "LiAgCuF6", "space_group": "C2/c", "property": "effective masses", "method": {"name": "r²SCAN without spin–orbit coupling or phonons, as the bare bands' conductivity masses, averaged over each edge's carriers at 300 K", "program": "The DFT code and BoltzTraP2 26.3.1"}, "notes": ["A carrier's mass is the harmonic mean over directions.", "The distance to the next band is the least at one k-point, among the states within 0.1 eV of the edge.", "The moments are held in their order, which a real crystal may have lost at 300 K. Another order, even of nearly the same energy, can halve or double a heavy mass.", "Values are capped at 50 mₑ. A heavier mass is only rough, and the interpolation's noise can make it far too light.", "The remaining notes are on the crystal's structure and ground state.", "r²SCAN can choose the wrong magnetic order, or give one to a crystal that really has none."], "caution": "Some of these results are doubtful; see the notes after them.", "values": {"electron_mass_mₑ": 3.1, "electron_masses_by_direction_mₑ": {"at 21° from [101]": 1.2, "at 14° from [10−1]": 6.2, "along b": "over 50"}, "electron_density_of_states_mass_mₑ": 7.3, "effective_density_of_conduction_states_at_300_K_per_cm3": 5e+20, "distance_to_the_next_conduction_band_of_its_spin_eV": 0.08, "hole_mass_mₑ": 4.5, "hole_masses_by_direction_mₑ": {"at 14° from the normal to the ab plane": 3.7, "along b": 5.0, "at 14° from a": 5.2}, "hole_density_of_states_mass_mₑ": 3.6, "effective_density_of_valence_states_at_300_K_per_cm3": 1.7e+20, "distance_to_the_next_valence_band_of_its_spin_eV": 0.0}, "structure": {"cell": {"a": 4.962, "b": 8.876, "c": 9.473, "beta": 91.65}, "sites": [["Li", "4e", 0, 0.3169, 0.25], ["Ag", "4a", 0, 0, 0], ["Cu", "4e", 0, 0.6495, 0.25], ["F", "8f", 0.1584, 0.4911, 0.3615], ["F", "8f", 0.1773, 0.2045, 0.8578], ["F", "8f", 0.1932, 0.1521, 0.3663]], "relaxed_in": "r²SCAN", "starting_structure": "a calculated one from the Alexandria database"}, "ground_state": {"method": "r²SCAN", "program": "dft", "energy_above_hull_meV_per_atom": 0, "magnetic_order": "antiferromagnetic", "kind_of_order_is_decided_in_this_method": false}, "notes_on_the_results": {"notes": ["Electrons: 1.22 mₑ at 21° from [101], 6.23 at 14° from [10−1] and 360 along b, with a harmonic mean of 3.05. Their density-of-states mass, with all bands and valleys, is 7.34 mₑ. At the edge's own wavevector, the next band of its spin lies 0.27 eV higher. Among the states within 0.1 eV of the edge, that vertical distance falls to about 0.08 eV.", "The gap of these bands, 0.83 eV, is well under HSE06's, 2.66, but HSE06 can overstate the gaps of such compounds, so either may be the nearer.", "The magnetic cell is twice as large as the crystal's primitive cell. That folds the bands, so the next band can be the same one, brought from another wavevector.", "The remaining notes are on the crystal's structure and ground state.", "The crystal's relaxation began in space group P-31c with 18 atoms in the primitive cell, and didn't keep that symmetry.", "The magnetic order is undecided, since the states that were compared may fill their orbitals differently.", "Against the structure on which the magnetic orders were first compared, the lowest one's relaxation strains the crystal by up to 2.2% and shifts atoms by up to 0.23 Å.", "Without a U, the gap in r²SCAN of a compound with moments on an open d shell can be several times too narrow."], "on_the_method": {"known_error": "We have no test on magnets or on bands as narrow as its electrons' and holes', whose masses depend strongly on the functional, and whose real carriers often hop as small polarons."}}, "run_times": {"this_property": ["r²SCAN single point with band energies, 11 runs (36 atoms, 90 k-points, spin-polarised): from 46 s (bands at 48 k-points) to 3.1 min (bands at 160 k-points) on 16 vCPUs (Intel Xeon), summing to 20 min.", "BoltzTraP2, band interpolation and Boltzmann transport (36 atoms, 22 bands, 688 irreducible k-points): 36 s on 4 vCPUs (AMD EPYC).", "Together these used 5.4 vCPU-hours."]}}